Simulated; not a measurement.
{"formula": "La2GaAlO6", "space_group": "C2/m", "property": "band gap under pressure", "method": {"name": "r²SCAN, from cells of slightly less and more volume with the shape and atoms relaxed, at 0 K", "program": "dft", "known_error": "In our tests of r²SCAN on nine mostly stiff crystals without moments, the gap's dE/d ln V was on average 1.0 eV from the measured one and its dE/dP 7 meV per GPa, though a soft crystal's error per GPa can be many times that."}, "notes": ["The remaining notes are on the crystal's structure and ground state.", "The gap in r²SCAN is typically 20 to 30% too narrow, by our tests."], "caution": "Some of these results are doubtful; see the notes after them.", "values": {"gap_slope_with_pressure_meV_per_GPa": 1.3, "gap_slope_with_log_volume_eV": -0.25, "least_direct_gap_slope_with_log_volume_eV": 0.15, "hydrostatic_bulk_modulus_GPa": 194}, "structure": {"cell": {"a": 9.402, "b": 5.424, "c": 5.46, "beta": 125.44}, "sites": [["La", "4i", 0.2499, 0, 0.747], ["Ga", "2a", 0, 0, 0], ["Al", "2d", 0, 0.5, 0.5], ["O", "4i", 0.2546, 0, 0.1967], ["O", "8j", 0.0304, 0.2542, 0.2853]], "relaxed_in": "r²SCAN", "starting_structure": "a calculated one from the Alexandria database"}, "ground_state": {"method": "r²SCAN", "program": "dft", "energy_above_hull_meV_per_atom": 4, "band_gap_eV": 4.39, "magnetic_order": "none"}, "notes_on_the_results": {"notes": ["With 2% less and more volume (steps of 0.02 in ln V), and the shape and atoms relaxed, the pressure changes by +4.05 and −3.70 GPa, which is a bulk modulus of 194 GPa. Each 1% of volume changes a by 0.34%, b by 0.33% and c by 0.31%, and the angles too.", "The r²SCAN gap changes by +4 meV when squeezed and by −6 meV when stretched, so dE/d ln V is −0.25 eV and dE/dP is 1.3 meV per GPa.", "The least direct gap changes by −5 meV when squeezed and by +1 meV when stretched, so its dE/d ln V is 0.15 eV and its dE/dP is −0.7 meV per GPa. The two sides differ, so that slope is rough.", "Its elastic constants didn't settle whether the structure is mechanically stable, and these results are for it with its symmetry kept.", "A slope of under 1 eV in the volume is within the method's error, so even its sign is unsure.", "The remaining notes are on the crystal's structure and ground state.", "The crystal's relaxation began in space group P2_1/c with 20 atoms in the primitive cell, and ended within 0.03 Å of the higher symmetry of space group C2/m."]}, "run_times": {"this_property": ["r²SCAN relaxation in a fixed cell, 7 runs (10 atoms, 7×7×7 k-mesh): from 8 s (1 step) to 18 s (3 steps) on 16 vCPUs (AMD EPYC), summing to 89 s.", "r²SCAN single point with band energies, 3 runs (10 atoms, 72 k-points, bands at 81 k-points): 10 to 12 s each on 4 vCPUs (AMD EPYC), summing to 34 s.", "Together these used 26 vCPU-minutes."]}}